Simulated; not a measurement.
{"formula": "Rb3Eu(PO4)2", "space_group": "P-3m1", "property": "Mössbauer parameters", "of": {"nucleus": "151Eu"}, "method": {"name": "r²SCAN", "program": "dft", "known_error": "In our tests its isomer shifts missed 26 measured ones by 1.3 mm/s on average, of a range of 14."}, "notes": ["The parameters are for atoms at rest. Velocities are for the γ ray of 21.54 keV. The coupling is eQVzz, for the ground level's tabulated quadrupole moment Q of +903 mb (Stone, IAEA, INDC(NDS)-0833, 2021).", "The isomer shift is against EuF₃, from the density at the nucleus by a straight line that is fitted to the measured shifts of 26 sites. It spreads the shifts of Eu(II) about half as widely again as they are measured. For Eu(III) it has held only in oxides and a fluoride. Beside Cl and Br, r²SCAN left that ion partly divalent, and its shift 4 mm/s too low. We haven't compared this nucleus's calculated couplings with measured ones.", "Spin–orbit coupling is left out, which can move the gradients at and beside Eu. In our tests it moved some heavy elements' by next to nothing, and Bi's in Bi₂Se₃ by over half.", "The gradients are those of the magnetic state, whose order, uneven filling of the orbitals or slight distortion can give a site a gradient or an asymmetry that the structure's symmetry forbids.", "The remaining notes are on the crystal's structure and ground state.", "r²SCAN puts Eu's filled 4f levels too high, which narrows the gap of a compound of divalent Eu or closes it, and its volume can be 5% too small. It also binds trivalent Eu too weakly, by about 0.6 eV for each Eu atom beyond its usual error, in our test against measurement.", "Beside the open 4f shell of trivalent Ce, Eu or Yb, the gap in r²SCAN usually opens at the 4f levels, and was 4 to 8 times too narrow in our tests on five oxides.", "r²SCAN can choose the wrong magnetic order, or give one to a crystal that really has none."], "caution": "The crystal's structure or ground state is in some doubt; see the notes after the results.", "structure": {"cell": {"a": 5.796, "c": 8.001}, "sites": [["Rb", "1a", 0, 0, 0], ["Rb", "2d", "1/3", "2/3", 0.2614], ["Eu", "1b", 0, 0, 0.5], ["P", "2d", "1/3", "2/3", 0.7333], ["O", "2d", "1/3", "2/3", 0.9222], ["O", "6i", 0.188, 0.812, 0.6656]], "relaxed_in": "r²SCAN", "starting_structure": "a guess, made by putting other elements into another crystal's structure, and relaxing or resizing it with learned potentials"}, "values": {"sites": {"Eu": {"isomer_shift_mm_per_s": 0.8, "quadrupole_coupling_mm_per_s": null}}}, "ground_state": {"method": "r²SCAN", "program": "dft", "energy_above_hull_meV_per_atom": 0, "magnetic_order": "ferromagnetic", "kind_of_order_is_decided_in_this_method": false}, "notes_on_the_results": {"notes": ["At Eu the calculation gives a quadrupole coupling eQVzz of +3.41 mm/s, from Vzz = +2.71 along c and η = 0, with Vzz in 10²¹ V/m².", "No quadrupole coupling is given as a value, since the f shell isn't half full, and this calculation can't be relied on for which of its orbitals are filled.", "No hyperfine field is given, since in our tests at Eu and Gd its contact part was 3 to 8 times the whole measured field.", "The remaining notes are on the crystal's structure and ground state.", "Its Eu has a moment of about 6 μB, which marks it as trivalent, or nearly so. The real trivalent ion has no moment in its ground state, since its orbital moment, which is left out here, cancels its spin. r²SCAN also puts its one empty majority-spin 4f level at or just above the Fermi level, which closes any real gap or makes it far too narrow.", "The magnetic order is undecided, since the lowest states are too close to rank with confidence."]}, "run_times": {"this_property": ["r²SCAN single point with electric field gradients (14 atoms, 288 k-points, spin-polarised): 27 s on 16 vCPUs (Intel Xeon)."]}}